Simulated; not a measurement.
{"formula": "Mg5Ga12Al2", "space_group": "C2/m", "property": "orbital make-up of the electronic states", "method": {"name": "r²SCAN, with Löwdin's projections of the states", "program": "our DFT code", "known_error": "In our tests on 61 crystals, our DFT code and VASP agreed within 0.05 eV on a centre and 1 point on a share nine times in ten, but another choice of orbitals often changes a share by 10 to 60% of itself, and typically moves a centre by 0.1 eV, or by 0.3 for an early metal's d and 0.7 for a metal's p."}, "notes": ["Our DFT code projects the states on free atoms' orbitals, made orthogonal by Löwdin's method, and our own script averages over energy, so counts and shares are approximate.", "A shell's centre is the mean energy of the middle 80% of its filled states, over all its element's atoms, and its marks are the means around their 10% and 90% points. Its count includes its share of the bonds, so a formally empty shell has one too.", "Energies are from the Fermi level, and states are counted down to −17 eV. A shell may have gaps between its marks, so its centre is a mean and needn't be a level. Weight in a distant band can pull a mark far out, and the centre too.", "Densities of states are of both spins, and are converged to about 5%, except beside narrow peaks and in dips. Those at the Fermi level are averaged over about 0.1 eV, so beside a steep edge they take in its tail.", "The rest of the states lies in shells that aren't named, such as most elements' outer s, or in no orbital, as between the atoms. Most metals' empty p shells aren't projected on, so their neighbours' counts and shares take in part of that weight."], "structure": {"cell": {"a": 17.081, "b": 6.383, "c": 6.547, "beta": 97.41}, "sites": [["Mg", "2a", 0, 0, 0], ["Mg", "4i", 0.2453, 0, 0.9327], ["Mg", "4i", 0.2904, 0, 0.4557], ["Ga", "4i", 0.1309, 0, 0.5772], ["Ga", "4i", 0.4659, 0, 0.7969], ["Ga", "8j", 0.1113, 0.2987, 0.8377], ["Ga", "8j", 0.1485, 0.2071, 0.2277], ["Al", "4h", 0, 0.2308, 0.5]], "relaxed_in": "r²SCAN", "starting_structure": "a calculated one from the Alexandria database"}, "values": {"filled_shells": {"Ga 4s": {"electrons_per_atom": 1.2, "centre_eV": -6.26, "lower_mark_eV": -10.2, "upper_mark_eV": -1.4}, "Ga 4p": {"electrons_per_atom": 2.4, "centre_eV": -3.77, "lower_mark_eV": -8.5, "upper_mark_eV": -0.8}, "Al 3p": {"electrons_per_atom": 1.9, "centre_eV": -4.51, "lower_mark_eV": -9.5, "upper_mark_eV": -0.8}}, "states_at_the_fermi_level_per_eV_per_atom": 0.29, "mean_states_per_eV_per_atom_in_ranges_from_the_fermi_level": {"−1.5 to 0 eV": 0.33, "−0.3 to 0 eV": 0.31, "0 to 0.3 eV": 0.34, "0 to 1.5 eV": 0.36}, "shares_at_the_fermi_level_percent": {"Ga 4p": 58, "Ga 4s": 19, "Al 3p": 7, "the rest": 17}, "states_at_the_fermi_level_per_eV_per_atom_of_its_element": {"Ga 4s": 0.086, "Ga 4p": 0.27, "Al 3p": 0.19}}, "ground_state": {"method": "r²SCAN", "program": "our DFT code", "energy_above_hull_meV_per_atom": 107, "magnetic_order": "none"}, "notes_on_the_results": {"notes": ["Within 1.5 eV of the Fermi level the density of states, per eV and atom and averaged over about 0.1 eV, is highest (0.40) at +0.95 eV. Within 1.5 eV of the Fermi level it is lowest (0.29) at the Fermi level."]}, "run_times": {"this_property": ["Our DFT code, r²SCAN single point with density of states (19 atoms, 6×6×6 k-mesh, 1,210-point k-mesh for the density of states): 85 s on 16 vCPUs (AMD EPYC)."]}}